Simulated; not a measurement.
{"formula": "Ag7PbP3S12", "space_group": "P2_1/c", "property": "an insulator's band gap by Slater's half-occupation idea, a semilocal stand-in for GW", "method": {"name": "the DFT-1/2 method, starting from the crystal as relaxed in r²SCAN", "program": "VASP 6.6.1; Quantum ESPRESSO 7.5 for the free atoms' tabulated potentials", "run_in": "PBEsol-1/2", "in_general": "Ferreira, Marques and Teles's method (2008) adds to PBEsol the change in an atom's potential on losing half an electron, cut off to give the widest gap. It is self-consistent, without spin–orbit coupling. Against Tran and Blaha's measured gaps (2017), ours average 0.3 eV too wide for 32 semiconductors (at worst 1.0), and too narrow for five wide-gap oxides (0.5), seven wide-gap halides (1.0), and copper(I) oxide and halides (0.9). Quantum ESPRESSO's atomic code gives that change in the potential, and VASP the levels. Our own scripts trim the change, add it to the PAW data, choose the shells and radii, and find the band edges.", "caveats": ["Its base functional and its rule for d shells were kept here partly because the alternatives overshot measured gaps further, and this crystal may have been among those compared."]}, "values": {"band_gap_in_PBEsol-1/2_in_eV": 2.69, "excess_of_the_least_direct_gap_over_the_band_gap_in_PBEsol-1/2_in_eV": 0}, "structure": {"cell": {"a": 10.866, "b": 9.927, "c": 21.347, "beta": 118.97}, "sites": [["Ag", "4e", 0.0213, 0.1072, 0.4258], ["Ag", "4e", 0.0361, 0.6094, 0.5681], ["Ag", "4e", 0.3239, 0.1137, 0.2434], ["Ag", "4e", 0.3332, 0.7075, 0.0838], ["Ag", "4e", 0.356, 0.6378, 0.916], ["Ag", "4e", 0.3821, 0.5143, 0.5302], ["Ag", "4e", 0.3841, 0.1026, 0.7549], ["Pb", "4e", 0.0722, 0.5371, 0.2865], ["P", "4e", 0.0282, 0.7447, 0.4172], ["P", "4e", 0.3135, 0.7476, 0.7311], ["P", "4e", 0.3342, 0.2489, 0.4052], ["S", "4e", 0.0852, 0.2468, 0.6923], ["S", "4e", 0.1083, 0.2467, 0.0433], ["S", "4e", 0.1207, 0.2358, 0.3521], ["S", "4e", 0.1408, 0.5637, 0.4355], ["S", "4e", 0.1756, 0.6041, 0.9597], ["S", "4e", 0.1995, 0.7117, 0.7831], ["S", "4e", 0.241, 0.5824, 0.1673], ["S", "4e", 0.2848, 0.5898, 0.6609], ["S", "4e", 0.3802, 0.0683, 0.871], ["S", "4e", 0.4095, 0.2449, 0.0131], ["S", "4e", 0.4271, 0.0943, 0.3783], ["S", "4e", 0.48, 0.2404, 0.1949]], "relaxed_in": "r²SCAN", "starting_structure": "a measured one from the Crystallography Open Database"}, "notes_on_the_results": {"notes": ["Band gap in PBEsol-1/2, by VASP, on the structure that r²SCAN gave: 2.69 eV, direct, at Γ.", "In plain PBEsol, the valence top's projection on the atoms' orbitals is 57% S p and 40% Ag d. Half an electron was taken from each of S 3p and Ag 4d.", "The radii were scanned on a coarser k-mesh, where plain PBEsol gives a gap of 1.61 eV. Each shell was scanned with the other kept shells corrected. With S 3p's potential cut off at 1.42, 1.67 and 1.95 Å, the gap is 2.56, 2.69 and 2.61 eV, against 1.86 without it, so 1.69 Å was taken, at the peak of a curve through those. With Ag 4d's potential cut off at 1.15, 1.34 and 1.57 Å, the gap is 2.64, 2.69 and 2.64 eV, against 2.04 without it, so 1.34 Å was taken.", "With the correction, the projection is 64% S p and 34% Ag d at the valence top, and 38% S p and 27% P s at the conduction bottom.", "Band gap in r²SCAN itself, by our DFT code in the ground state: 2.03 eV, direct, at the zone-boundary point k = (0.5, 0, 0). Here k is in the reciprocal axes of the conventional cell."]}, "run_times": {"this_calculation": ["VASP, PBEsol-1/2 ground state and band-edge search, with the coarser runs that choose the correction (92 atoms, 8 k-points): 6.4 h on 60 vCPUs (Intel Xeon)."]}}